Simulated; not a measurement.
{"formula": "GaAsSeS3", "space_group": "P1", "property": "spin–orbit splittings at the band edges", "method": {"name": "r²SCAN with spin–orbit coupling", "program": "dft", "known_error": "In our tests on 11 semiconductors with no atom heavier than tellurium, r²SCAN's split-off energies were typically 5% under the measured ones (in Carrier and Wei, arXiv:cond-mat/0403409), while its gaps are usually too narrow, and its spin splittings have had only one test against measurement (Sakano et al., arXiv:1205.3005)."}, "notes": ["The bands, and so the gap, were made self-consistent with spin–orbit coupling, with no atom moved.", "Coordinates of k are in the reciprocal axes of the conventional cell.", "The remaining notes are on the crystal's structure and ground state.", "The gap in r²SCAN+rVV10 is typically 20 to 30% too narrow, by our tests."], "structure": {"cell": {"a": 5.546, "b": 5.633, "c": 6.05, "alpha": 116.63, "beta": 117.24, "gamma": 90.12}, "sites": [["Ga", "1a", 0, 0, 0], ["As", "1a", 0.2551, 0.761, 0.5051], ["Se", "1a", 0.8611, 0.3949, 0.2396], ["S", "1a", 0.1485, 0.1177, 0.7575], ["S", "1a", 0.3689, 0.8701, 0.2549], ["S", "1a", 0.6107, 0.645, 0.7554]], "relaxed_in": "r²SCAN+rVV10", "starting_structure": "a calculated one from the Open Quantum Materials Database"}, "values": {"r²SCAN_gap_without_the_coupling_eV": 1.59, "r²SCAN_gap_with_the_coupling_eV": 1.59, "valence_top_at": "near k = (0.5, −0.48, 0)", "conduction_bottom_at": "zone-boundary point k = (0, 0, 0.5)", "valence_spin_splitting_meV": 4, "valence_spin_splitting_coefficient_α_eV_Å": 0.08, "conduction_spin_splitting_meV": 0, "conduction_spin_splitting_coefficient_α_eV_Å": 0.08}, "ground_state": {"method": "r²SCAN+rVV10", "program": "dft", "energy_above_hull_meV_per_atom": 87, "magnetic_order": "none"}, "notes_on_the_results": {"notes": ["Without the coupling, neither edge is a threefold level that lies clear of the other bands, so no split-off energy is given.", "Spins at the valence edge: the band's two branches lie 4.1 meV apart. The edge lies 0.027 Å⁻¹ from the zone-boundary point k = (0.5, −0.5, 0), where time reversal makes them meet, and under 1 meV higher than the band there. Near that point they part by 2αk, with a linear coefficient α of 0.08 eV Å roughly along [1 −3 −1], under 0.05 roughly along [0 0 1], and next to nothing at right angles to both. The spins mix Rashba's pattern with a radial one. Their component along any one axis makes up at most 89% of their squared length, with each direction of k weighted by its splitting squared. Rashba's pattern makes up 38% of the spins' squared length, with the same weights.", "Spins at the conduction edge: the band's two branches lie within 1 meV of each other. Near the zone-boundary point k = (0, 0, 0.5) they part by 2αk, with a linear coefficient α of 0.08 eV Å along [1 −3 −2], under 0.05 roughly along [3 1 3], and next to nothing at right angles to both. The spins mix Rashba's pattern with a radial one. Their component along any one axis makes up at most 74% of their squared length, with each direction of k weighted by its splitting squared. Rashba's pattern makes up 70% of the spins' squared length, with the same weights."]}, "run_times": {"this_property": ["r²SCAN single point, 2 runs (6 atoms): 10 s (4×4×4 k-mesh) and 25 s (294 k-points) on 4 vCPUs (AMD EPYC).", "r²SCAN single point with band energies (6 atoms, 4×4×4 k-mesh, bands at 251 k-points): 9 s on 16 vCPUs (AMD EPYC).", "r²SCAN single point with band energies (6 atoms, 4×4×4 k-mesh, bands at 30 k-points): 12 s on 4 vCPUs (AMD EPYC).", "r²SCAN+SOC single point with band energies (6 atoms, 4×4×4 k-mesh, with a search for the band edges over many further k-points): 19 s on 16 vCPUs (AMD EPYC).", "Together these used 11 vCPU-minutes."]}}